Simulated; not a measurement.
{"formula": "Ba2LaZrO6", "space_group": "C2/m", "property": "band gap", "method": {"name": "HSE06, without phonons or spin–orbit coupling", "program": "The DFT code, with its own PAW data", "known_error": "We have no test on such magnets, and in our tests on 44 magnetic insulators of 3d metals HSE06 missed the measured gap by 0.7 eV on average."}, "notes": ["The remaining notes are on the crystal's structure and ground state.", "r²SCAN can give a metal moments that are too large, or that the real one lacks, and can choose the wrong order."], "caution": "The crystal's structure or ground state is in some doubt; see the notes after the results.", "structure": {"cell": {"a": 10.673, "b": 6.163, "c": 6.241, "beta": 124.95}, "sites": [["Ba", "4i", 0.2476, 0, 0.7375], ["La", "2a", 0, 0, 0], ["Zr", "2d", 0, 0.5, 0.5], ["O", "4i", 0.2671, 0, 0.1851], ["O", "8j", 0.0471, 0.2619, 0.3147]], "relaxed_in": "r²SCAN", "starting_structure": "a calculated one from the Alexandria database"}, "values": {"band_gap_eV": 0.17, "gap_type": null, "least_direct_gap_eV": null, "sizes_of_the_largest_moments_within_atomic_spheres_μB": {"O": 0.46}}, "ground_state": {"method": "r²SCAN", "program": "dft", "energy_above_hull_meV_per_atom": 127, "band_gap_eV": 0.0, "magnetic_order": "ferromagnetic"}, "notes_on_the_results": {"notes": ["By itself the majority spin has a gap of 5.78 eV, and the minority spin one of 0.17.", "The band edges were sought over the whole zone, but the least direct gap wasn't.", "HSE06's state is the lowest that the DFT code found in a search among other orbitals, spin states and valences, in the ground state's cell and magnetic order.", "It lies 0.7 meV per atom below the state that HSE06 reaches without a search, which over the whole zone has no gap, or one under 0.05 eV.", "So the result hangs on a very small difference in energy.", "Atoms of O whose moments are alike in size in r²SCAN, at about 0.18 μB, have from 0.15 to 0.46 μB in it.", "Its electrons have less symmetry than the structure, which wasn't relaxed in that state.", "A distortion would probably widen the gap.", "The search can miss a lower state, and doesn't try orders of the charges or orbitals that need a larger cell.", "The gap is from a k-mesh of 105 points, and is 2% narrower on one of 280.", "The remaining notes are on the crystal's structure and ground state.", "The crystal's carriers and moments are those of holes in its anions' p bands. A functional without exact exchange spreads such holes too far, and so can a hybrid on the same symmetric structure. A real crystal would probably trap them, on single anions or in bonds between two, and not be a magnetic metal."]}, "run_times": {"this_property": ["HSE06 single point (10 atoms, 105 k-points, spin-polarised): 3.8 min on 16 vCPUs (Intel Xeon).", "HSE06 search for a lower state of the electrons (10 atoms, 105 k-points, spin-polarised): 30 min on 16 vCPUs (Intel Xeon).", "HSE06 single point with a search for the band edges (10 atoms, 105 k-points, spin-polarised): 2.7 min on 16 vCPUs (Intel Xeon).", "HSE06 single point with a search for the band edges, on a denser k-mesh (10 atoms, 280 k-points, spin-polarised): 10 min on 16 vCPUs (Intel Xeon).", "HSE06 single point, repeated for the band edges of the state without a search (10 atoms, 105 k-points, spin-polarised): 5.5 min on 16 vCPUs (Intel Xeon).", "HSE06 single point for the band edges of the state without a search (10 atoms, 105 k-points, spin-polarised): 92 s on 16 vCPUs (Intel Xeon).", "Together these used 15 vCPU-hours."]}}